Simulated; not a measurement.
{"subject": "Segregation of Al to the coincidence interface of Cu(111) with β-Si3N4(0001)", "series": ["Guests at the coincidence interface of Cu(111) with β-Si3N4(0001), in which the guest changes", "Al at the interfaces of Cu (fcc), in which the other material or the faces that meet changes"], "method": "Plane-wave PAW r²SCAN, at a cutoff of 510 eV, with no spin–orbit coupling, zero-point energy or entropy. The periodic cell has 116 sites and one guest for every 0.50 nm² of the interface, 7.6 Å from its images. Its size is fixed, and its second interface, whose atoms are held, is 14.0 Å away across the Cu. The learned potential PET-MAD proposed forms at the interface from 20 starts. r²SCAN relaxed 6 of those forms, mostly the likeliest to be lowest. The perfect crystal, in a cell of 108 sites, was searched likewise. The starts had the guest both on sites and in holes, and an atom that it replaces goes to the perfect crystal. A guest beside a vacancy wasn't tried, and a large one may lie lower there. Nor was it tried on the sites of the Si3N4 or inside that, where it may lie lower. Relaxations ran to 0.015 eV/Å, looser than the program's default, on 6 k-points with a Gaussian smearing of 0.25 eV. Each energy is a single point on 42 k-points, at a smearing of 0.15 eV, with a search for lower electronic states, extrapolated to no smearing. In those the program solves a few k-points and interpolates to the rest, which isn't its default, and the search's trials take a coarser mesh. The other cells' meshes are about as dense. The other methods are such single points on r²SCAN's lowest structures, scaled to their own volume of Cu: PBEsol (480 eV, lengths × 0.9964) and RPBE (480 eV, lengths × 1.0269). Neighbours are an element's atoms up to 1.25 times as far as its nearest. A segregation energy is a form's energy less that of the guest's lowest form in the perfect crystal, so a negative one means that the interface binds it. Whether the guest would dissolve or precipitate isn't tested.", "known_errors": "In our tests on 6 cases at interfaces, twice the area moved the lowest segregation energy by 0.04 eV on average (8% of the mean size, and at most 0.11 eV), and the change in the work of separation by 0.07 eV on average (8% of the mean size, and at most 0.18 eV). Harder searches on other potentials found a form over 0.05 eV lower, in the bulk or at the interface, in none of 20 random cases, and on the faces in 4 of 20. None of those tests had a compound wire or SiO2. ", "lab_check": "Too few measurements could be compared to pass or fail our segregation energies at interfaces. Against the only one, a loosely measured enthalpy at Al's interface with Al₂O₃, r²SCAN bound the guest too weakly, by 57% of the measured size.", "clean_interface": {"method": "r²SCAN", "surface_cells_of_wire_and_partner": [9, 1], "angle_between_their_shortest_lattice_vectors_deg": 0.0, "wire_strain_percent": 0, "partner_principal_strains_percent": [-0.3, -0.3], "wire_thickness_A": 14.0, "partner_thickness_A": 11.8, "wire_atoms_in_a_full_layer": 9, "wire_atoms_added_at_the_interface": -3, "wires_outer_layers": [{"atoms": 6, "spacing_from_the_partners_first_layer_A": 1.36}], "pairs_across_the_interface": {"Cu-N": {"shortest_A": 2.0, "within_2.44_A": {"pairs_per_nm2": 12.0, "mean_A": 2.01}}, "Cu-Si": {"shortest_A": 2.43, "within_2.92_A": {"pairs_per_nm2": 12.0, "mean_A": 2.51}}}, "work_of_separation_J_m2": 2.74, "parted_face": "The faces keep the interface's own arrangement or number of atoms, so they aren't both perfect.", "work_of_adhesion_against_a_perfect_face_J_m2": 2.17, "work_of_parting_one_layer_within_the_wire_J_m2": 2.68, "found_by": "learned potentials' searches over translations and the number of the wire's atoms, with the lowest forms relaxed in r²SCAN. The orientation and termination were chosen, and the interface was kept sharp."}, "in_the_perfect_crystal": [{"form": "in place of Cu", "r²SCAN": {"site_without_the_guest": {"neighbours": "12 Cu at a mean 2.53 Å", "Voronoi_volume_A3": 11.4}, "guest_to_neighbours_A": {"Cu": [2.54, 2.54, 2.54, 2.54, 2.54, 2.54, 2.54, 2.54, 2.54, 2.54, 2.55, 2.55]}, "guest_Voronoi_volume_A3": 11.7, "largest_move_of_the_host_A": 0.02, "guest_Bader_charge_e": 1.75}}], "at_the_interface": [{"form": "in place of Cu, 0.7 Å from the plane", "such_places_per_nm2": 6.02, "r²SCAN": {"site_without_the_guest": {"neighbours": "1 N at a mean 2.00 Å, 7 Cu at a mean 2.52 Å and 2 Si at a mean 2.69 Å", "Voronoi_volume_A3": 12.2}, "guest_to_neighbours_A": {"N": [1.9], "Cu": [2.47, 2.47, 2.52, 2.53, 2.56, 2.57, 2.6], "Si": [2.58, 2.89, 3.1]}, "guest_Voronoi_volume_A3": 12.2, "largest_move_of_the_host_A": 0.09, "guest_Bader_charge_e": 1.98, "segregation_energy_eV": -0.27}}, {"form": "in place of Cu, 0.7 Å from the plane", "such_places_per_nm2": 6.02, "r²SCAN": {"site_without_the_guest": {"neighbours": "1 N at a mean 2.01 Å, 7 Cu at a mean 2.57 Å and 3 Si at a mean 2.94 Å", "Voronoi_volume_A3": 12.8}, "guest_to_neighbours_A": {"N": [1.92], "Cu": [2.46, 2.48, 2.52, 2.58, 2.59, 2.63, 2.73]}, "guest_Voronoi_volume_A3": 12.9, "largest_move_of_the_host_A": 0.15, "guest_Bader_charge_e": 1.88, "segregation_energy_eV": -0.14}}, {"form": "in place of Cu, 2.8 Å from the plane (the roomiest site)", "such_places_per_nm2": 6.02, "r²SCAN": {"site_without_the_guest": {"neighbours": "10 Cu at a mean 2.51 Å", "Voronoi_volume_A3": 13.0}, "guest_to_neighbours_A": {"Cu": [2.5, 2.52, 2.52, 2.52, 2.52, 2.53, 2.54, 2.54, 2.55, 2.57]}, "guest_Voronoi_volume_A3": 13.3, "largest_move_of_the_host_A": 0.04, "guest_Bader_charge_e": 1.62, "segregation_energy_eV": 0.03}}, {"form": "in place of Cu, 2.7 Å from the plane (the tightest site)", "such_places_per_nm2": 6.02, "r²SCAN": {"site_without_the_guest": {"neighbours": "12 Cu at a mean 2.53 Å", "Voronoi_volume_A3": 11.4}, "guest_to_neighbours_A": {"Cu": [2.51, 2.51, 2.53, 2.53, 2.54, 2.54, 2.54, 2.55, 2.55, 2.56, 2.56, 2.57]}, "guest_Voronoi_volume_A3": 11.6, "largest_move_of_the_host_A": 0.04, "guest_Bader_charge_e": 1.77, "segregation_energy_eV": 0.05}}, {"form": "in place of Cu, 2.7 Å from the plane", "such_places_per_nm2": 6.02, "r²SCAN": {"site_without_the_guest": {"neighbours": "11 Cu at a mean 2.53 Å", "Voronoi_volume_A3": 12.3}, "guest_to_neighbours_A": {"Cu": [2.42, 2.52, 2.52, 2.54, 2.56, 2.57, 2.58, 2.58, 2.59, 2.59, 2.59]}, "guest_Voronoi_volume_A3": 12.6, "largest_move_of_the_host_A": 0.08, "guest_Bader_charge_e": 1.71, "segregation_energy_eV": 0.06}}, {"form": "interstitial, 1.3 Å from the plane", "such_places_per_nm2": 2.01, "r²SCAN": {"nearest_site_of_the_clean_cell_A": 1.82, "guest_to_neighbours_A": {"N": [1.87], "Cu": [2.3, 2.3, 2.31, 2.76, 2.76, 2.76]}, "guest_Voronoi_volume_A3": 12.6, "largest_move_of_the_host_A": 0.26, "guest_Bader_charge_e": 1.98, "segregation_energy_eV": 0.84}}], "lowest_form": {"segregation_energy_eV": {"r²SCAN": -0.27, "PBEsol": -0.21, "RPBE": -0.36}, "agreement": "The methods agree on the sign. In r²SCAN, PBEsol and RPBE the interface binds the guest. They span 0.15 eV, or 42% of the largest."}, "cohesion": {"method": "The cell is parted between its two materials by 13 Å of vacuum, with a dipole correction, and relaxed. The change in the work of separation is the guest's energy on the faces less that in its lowest form at the interface (Rice and Wang's measure), so a positive one strengthens it and a negative one embrittles it. This is ideal brittle parting, with no plasticity, and it matters only as far as the guest gathers there. r²SCAN relaxed 6 of the potential's forms on the faces. Some places that would also draw an added Cu atom out of the perfect crystal aren't counted for an added guest. The two materials stay joined at the cell's second interface.", "lab_check": "This sort missed its lab check, of the sign of a guest's effect on adhesion. With the guest in the lowest form that counted on either face, r²SCAN (in some cases r²SCAN+rVV10) had the right sign in 12 of 13 cases where it lowers a measured adhesion, and in 6 of 11 where it raises one (3 of 11 before we found values on oxides' faces unsound, and stopped counting them). With the guest kept on the wire's face those were 9 of 13 and 9 of 11. Most of the measurements are loose, and a bare face can be far more reactive than a real one.", "doubts": ["Some of these results are doubtful; see the notes after them."], "with_the_guest_on_the_face_of_the_wire": {"form": "in place of Cu, in the outermost plane of the face of Cu", "r²SCAN": {"site_without_the_guest": {"neighbours": "7 Cu at a mean 2.49 Å"}, "guest_to_neighbours_A": {"Cu": [2.52, 2.53, 2.54, 2.54, 2.54, 2.55, 2.55]}, "largest_move_of_the_host_A": 0.05, "guest_Bader_charge_e": 1.17, "change_in_work_function_eV": 0.18, "segregation_energy_eV": -0.07}, "change_in_work_of_separation_eV_per_guest": {"r²SCAN": 0.2, "PBEsol": 0.1, "RPBE": 0.48}}, "with_the_guest_on_the_face_of_the_other_material": {"form": "added, 0.2 Å beneath the outermost plane of the face of Si3N4", "r²SCAN": {"guest_to_neighbours_A": {"N": [1.85, 1.87, 2.16], "Si": [2.31, 2.49]}, "largest_move_of_the_host_A": 0.7, "guest_Bader_charge_e": 2.3, "change_in_work_function_eV": -0.88}}, "notes_on_the_results": {"doubts": ["Relaxed again without the guest, the host of the form on the Si3N4 ends in another form, 0.19 eV below the clean parted cell in r²SCAN. The guest's energies there count from that host. If it takes that form only once the guest has gone, they're too high by as much.", "In r²SCAN, on the faces, the final single point has forces of up to 0.28 eV/Å, so the form may lie somewhat lower.", "The clean Cu parts more easily within itself, so this isn't where the joint would break, and its own atoms may also gain by staying on the other face.", "So its faces are metastable, and the value of a guest that disturbs them is unsure by up to about 0.7 eV.", "The bare Si3N4 is rough and soft. "]}}, "structure": {"about": "The lowest form at the interface, relaxed in r²SCAN, in Å, from the guest outwards. The interface is normal to z.", "cell": [[7.585, 0.0, 0.0], [-3.792, 6.569, 0.0], [0.0, 0.0, 25.863]], "atoms": "Al 0.00 0.00 0.00; N 0.00 1.26 1.42; Cu -2.46 -0.13 0.02; Cu -1.21 0.76 -2.01; Cu 0.11 -1.46 -2.05; Cu 1.34 0.77 -2.00; Cu 2.55 0.17 0.01; Cu -1.13 2.31 0.01; Si -1.15 -1.81 1.43; Cu 1.46 -2.15 0.00; Si 1.63 1.93 1.39; Si -0.87 0.80 2.86; N 0.23 -2.88 1.43; N -1.08 -0.92 2.92; Cu -2.42 -1.45 -2.09; Cu 0.09 2.95 -2.06; Cu 2.66 -1.44 -1.99; N -2.47 1.47 2.75; N 2.36 1.45 2.90; N 3.74 -0.59 1.42; Cu -3.69 0.78 -2.02; Cu -2.44 2.94 -2.03; Cu -1.17 -0.70 -4.10; Cu 0.08 1.47 -4.08; Cu 1.36 -0.71 -4.09; Si 3.46 -2.31 1.38; Cu -3.81 2.29 0.01; N -0.05 1.24 4.33; N 2.69 -2.71 2.90; Si -3.84 0.41 2.84; Si -1.08 -1.89 4.35; Si 1.53 1.94 4.34; Cu -2.44 1.48 -4.13; Cu 0.10 -2.91 -4.10; Si -2.70 3.19 2.85; Cu 2.62 1.47 -4.10; N 0.32 -2.91 4.33; Cu 2.61 -2.90 -4.09; Cu 3.87 -0.70 -4.09; N 3.72 -0.51 4.32; Si -0.87 0.78 5.78; N -1.05 -0.94 5.80; N 5.10 -2.93 1.29; Si 3.54 -2.23 4.33; Cu -4.98 2.95 -2.08; Cu 0.09 0.01 -6.15; N 2.34 1.44 5.79; N -2.46 1.46 5.76; Cu -2.44 0.00 -6.17; Cu -1.18 -2.18 -6.15; Cu -1.17 2.21 -6.17; Cu 1.35 -2.17 -6.15; Cu 1.35 2.21 -6.15; Cu 2.62 0.02 -6.16; N 2.71 -2.68 5.79; Si -3.84 0.43 5.78; Si -2.66 3.18 5.78; Cu 5.14 -2.90 -4.10; N 5.12 -2.92 4.30; N -0.04 1.23 7.24; Cu -3.72 2.20 -6.18; Si -1.07 -1.89 7.25; Cu 3.88 -2.18 -6.15; Si 1.54 1.94 7.25; N 0.33 -2.90 7.24; N 3.72 -0.51 7.23; Cu 0.08 -1.45 -8.20; Cu -1.17 0.74 -8.22; Cu 1.35 0.75 -8.20; Si 3.55 -2.23 7.25; Cu -2.44 -1.47 -8.24; Cu 2.62 -1.46 -8.20; Cu 0.11 2.94 -8.25; Si -0.87 0.77 8.69; N -1.05 -0.95 8.70; Cu -3.71 0.73 -8.22; Cu -2.44 2.94 -8.22; N 2.34 1.45 8.70; N -2.45 1.46 8.71; N 5.13 -2.92 7.25; N 2.73 -2.69 8.70; Si -3.84 0.43 8.68; Si -2.65 3.18 8.69; Cu -4.99 2.94 -8.25; N -0.03 1.24 10.13; Cu 1.35 -0.73 -10.22; Cu 0.13 1.48 -10.26; Cu -1.19 -0.74 -10.28; Si -1.07 -1.88 10.18; Si 1.55 1.94 10.18; N 0.32 -2.90 10.13; Cu -2.44 1.47 -10.24; Cu 0.05 -2.89 -10.26; Cu 2.61 1.48 -10.28; N 3.74 -0.52 10.13; Cu 3.87 -0.77 -10.26; Cu 2.63 -2.92 -10.28; Si 3.55 -2.24 10.18; Si -0.83 0.75 11.57; N -1.05 -0.93 11.61; N 5.14 -2.92 10.21; N -2.45 1.46 11.57; N 2.36 1.45 11.61; Cu 5.14 -2.91 -10.56; Si -3.87 0.42 11.57; N 2.72 -2.70 11.61; Cu 0.13 0.03 -12.24; Si -2.64 3.22 11.57; Cu -1.08 2.14 -12.26; Cu 1.29 -2.16 -12.24; Cu 2.61 -0.06 -12.24; Cu -2.55 -0.06 -12.26; Cu -1.16 -2.09 -12.61; Cu 1.41 2.12 -12.61; Cu -3.72 2.31 -12.26; Cu 3.78 -2.21 -12.61"}, "run_times": ["relaxations with the learned potential PET-MAD, which propose the guest's sites, 3 runs (108 to 116 atoms): 103 to 131 s each on 16 vCPUs (AMD EPYC, Intel Xeon).", "r²SCAN relaxation, 21 runs (108 to 117 atoms): 87 to 873 s each on 8 vCPUs (AMD EPYC, Intel Xeon).", "r²SCAN single point, with a search for lower electronic states, in the DFT code, 10 runs (108 to 117 atoms): 28 to 62 s each on one H200.", "PBEsol stresses of the perfect crystal, for its lattice, in the DFT code (1 atoms): 4 s on 16 vCPUs (AMD EPYC).", "PBEsol single point, with a search for lower electronic states, in the DFT code, 5 runs (108 to 116 atoms): 22 to 35 s each on one H200.", "RPBE stresses of the perfect crystal, for its lattice, in the DFT code (1 atoms): 5 s on 16 vCPUs (AMD EPYC).", "RPBE single point, with a search for lower electronic states, in the DFT code, 4 runs (108 to 116 atoms): 24 to 38 s each on one H200.", "RPBE single point, with a search for lower electronic states, in the DFT code, 4 runs (108 to 117 atoms): 21 to 33 s each on one H100.", "r²SCAN single point, with a search for lower electronic states, in the DFT code, 3 runs (116 to 117 atoms): 30 to 78 s each on one H100.", "PBEsol single point, with a search for lower electronic states, in the DFT code, 3 runs (116 to 117 atoms): 31 to 34 s each on one H100."]}